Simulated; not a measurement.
{"material": "SrPtGe3", "space_group": "I4mm (107)", "method": "Plane-wave PAW DFT in our DFT code, on a perfect, fully ordered crystal, which may really be disordered, or stable only at another pressure or temperature. The main method, r²SCAN, relaxed it at 0 K within its space group, and searched its primitive cell for a lower electronic or magnetic state. Its Fermi surface is in r²SCAN, PBEsol, LAK (the meta-GGA of Lebeda, Aschebrock and Kümmel), HSE06 and r²SCAN with spin–orbit coupling, all from that structure and any moments, with no further search. Spin–orbit coupling is left out unless it's named. The interpolated bands were cut into sheets at a row of energies, for a thermal mean at 295 K, and Chambers's formula was summed over the electrons' semiclassical orbits on them, without magnetic breakdown. Except in any section on phonons, the scattering isn't calculated. Every state is assumed to have either the same mean free path λ or the same relaxation time, whose size then cancels from the weak-field Hall coefficient. In r²SCAN with spin–orbit coupling the sheets are the program's coarser ones, since the run with the usual ones failed. The Hall tensors for assumed scattering in r²SCAN with spin–orbit coupling, at 295 K, and any bands' parts of them, come instead from further runs, in which our own code summed the weak-field limit of Chambers's formula over the sheets' triangles, with no orbits. Those sheets were cut at the usual accuracy, though in r²SCAN with spin–orbit coupling without the program's optional refinement.", "definitions": "The Hall tensor R is that of E = (R B) × J, and is negative for electrons. Its mean is a third of its trace. The Hall density is 1/|eR|, from that mean, and counts the carriers only for a single round pocket. ρλ is the resistivity times an equal path, and its mean is that of the mean conductivity. The Hall mobility is the size of the mean R over the mean resistivity, so in an anisotropic metal it mixes directions. It's left out where the anisotropy is extreme, or puts it above the mobility for every choice of axes. The ballistic conductance is per area of the named plane. x lies along a, y in the plane of a and b, and z at right angles to both.", "tests": "Our tests, as shares of a Hall tensor's largest component (or of 0.5e-10 m³/C, if that is more), for assumed scattering: in the main method, finer meshes and sheets moved about 4,000 metals' tensors at 0 K by a median 0.3%, about one in 100 by over 10%, and the worst by 56%. Our own sum over the triangles stands in for the orbits where the usual sheets failed, where ρλ differs over tenfold between directions, or where the tensors at 0 and 295 K lie very far apart. In PBEsol, VASP with BoltzTraP2 repeated 131 cells of up to 8 atoms within a median 2.5% for equal paths and 5% for equal times, though a tenth were over about 20% off, and the worst 73%. The finer settings moved the mean transverse magnetoresistance at 100 T nm by a median 0.3% of itself and up to 20%, where it's over 0.001%. HSE06's k-mesh is twice as coarse as the others', and neither it nor the phonons' meshes were tested.", "lab_check": "Our Hall coefficients missed their lab check, which was fixed beforehand for equal paths. In 15 nonmagnetic compounds at room temperature, two of them silicides and none an aluminide, the main method's differed from the measured ones by a median 59%, with one sign wrong, and 5 of 14 elements' signs were wrong too. For equal times the compounds' differed by 57%, with no sign wrong. With the phonons' own scattering they differed by 39%, with no sign wrong, in the 14 that gave a value. Most of the measurements are of films or were read off figures, and three doubtful ones were left out. Other studies of three of our worst misses, which we looked for only afterwards, differ from those used by up to tenfold and lie nearer to ours, so these figures may overstate our errors up to twofold.", "series": ["Crystals in I4mm with 1+2 Ge, 1 Sr and 1 X in the primitive cell: Hall coefficients"], "doubts": ["Some of these results are doubtful; see the notes after them."], "with_the_phonons'_scattering": "Its phonons weren't calculated, so its stability is unchecked too.", "Hall_coefficient_at_295_K_for_assumed_scattering_1e-10_m3_C": {"r²SCAN": {"equal_mean_free_paths": {"field along a": 0.422, "field along c": 4.37, "mean": 1.74}, "equal_relaxation_times": {"field along a": 2.48, "field along c": 5.13, "mean": 3.36}}, "PBEsol": {"equal_mean_free_paths": {"field along a": 0.377, "field along c": 4.51, "mean": 1.75}, "equal_relaxation_times": {"field along a": 1.81, "field along c": 5.32, "mean": 2.98}}, "LAK": {"equal_mean_free_paths": {"field along a": 0.523, "field along c": 4.56, "mean": 1.87}, "equal_relaxation_times": {"field along a": 2.87, "field along c": 5.19, "mean": 3.64}}, "HSE06": {"equal_mean_free_paths": {"field along a": 0.336, "field along c": 4.59, "mean": 1.75}, "equal_relaxation_times": {"field along a": 2.29, "field along c": 5.16, "mean": 3.25}}, "r²SCAN with spin–orbit coupling": {"equal_mean_free_paths": {"field along a": 0.303, "field along c": 3.61, "mean": 1.41}, "equal_relaxation_times": {"field along a": 2.39, "field along c": 4.55, "mean": 3.11}}}, "its_mean_for_equal_paths": {"sign": "All 5 methods with a value have it positive, though they share that assumption.", "range_across_methods_1e-10_m3_C": 0.46, "as_percent_of_their_mean_size": 27.0}, "from_that_mean": {"r²SCAN": {"sign": "as of holes", "Hall_density_1e22_per_cm3": 3.59, "Hall_density_per_atom": 0.74, "Hall_mobility_for_each_nm_of_path_cm2_V_s": 0.989}, "PBEsol": {"sign": "as of holes", "Hall_density_1e22_per_cm3": 3.56, "Hall_density_per_atom": 0.732, "Hall_mobility_for_each_nm_of_path_cm2_V_s": 1.0}, "LAK": {"sign": "as of holes", "Hall_density_1e22_per_cm3": 3.34, "Hall_density_per_atom": 0.688, "Hall_mobility_for_each_nm_of_path_cm2_V_s": 1.07}, "HSE06": {"sign": "as of holes", "Hall_density_1e22_per_cm3": 3.56, "Hall_density_per_atom": 0.733, "Hall_mobility_for_each_nm_of_path_cm2_V_s": 1.0}, "r²SCAN with spin–orbit coupling": {"sign": "as of holes", "Hall_density_1e22_per_cm3": 4.44, "Hall_density_per_atom": 0.915, "Hall_mobility_for_each_nm_of_path_cm2_V_s": 0.749}}, "by_band_in_r²SCAN_for_equal_paths": {"about": "The bands near the Fermi level, upwards in energy, but for those with next to no part. Two that a screw axis sticks together on a face of the zone count as one.", "bands": [{"percent_of_the_conductivity": 6.2, "part_of_the_mean_Hall_coefficient_1e-10_m3_C": 1.54}, {"percent_of_the_conductivity": 38.8, "part_of_the_mean_Hall_coefficient_1e-10_m3_C": 3.56}, {"percent_of_the_conductivity": 55.0, "part_of_the_mean_Hall_coefficient_1e-10_m3_C": -3.36}]}, "magnetoresistance": {"about": "The rise of the resistivity in a field, in % and to no finer than 0.001, for equal paths. It depends only on the field times the path. A mean is over fields and currents along x, y and z. These values have no lab check.", "transverse_mean": {"r²SCAN": {"100 T nm": 1.6, "1000 T nm": 39.0}, "PBEsol": {"100 T nm": 1.7, "1000 T nm": 40.0}, "LAK": {"100 T nm": 1.5, "1000 T nm": 38.0}, "HSE06": {"100 T nm": 1.6, "1000 T nm": 39.0}, "r²SCAN with spin–orbit coupling": {"100 T nm": 1.5, "1000 T nm": 38.0}}, "longitudinal_mean": {"r²SCAN": {"100 T nm": 0.65, "1000 T nm": 13.0}, "PBEsol": {"100 T nm": 0.7, "1000 T nm": 14.0}, "LAK": {"100 T nm": 0.62, "1000 T nm": 12.0}, "HSE06": {"100 T nm": 0.64, "1000 T nm": 13.0}, "r²SCAN with spin–orbit coupling": {"100 T nm": 0.69, "1000 T nm": 13.0}}, "in_r²SCAN_at_100_T_nm": {"field along x": {"current along x": 0.79, "current along y": 1.5, "current along z": 0.86}, "field along y": {"current along x": 1.5, "current along y": 0.79, "current along z": 0.86}, "field along z": {"current along x": 2.5, "current along y": 2.5, "current along z": 0.38}}}, "Fermi_surface": {"r²SCAN": {"rho_lambda_1e-16_ohm_m2": {"along a": 16.4, "along c": 20.4, "mean": 17.6}, "mean_speed_1e5_m_s": 8.26, "ballistic_conductance_1e15_S_m2": {"(001)": 0.364, "(100)": 0.446, "(110)": 0.441, "(101)": 0.441, "(111)": 0.438}}, "PBEsol": {"rho_lambda_1e-16_ohm_m2": {"along a": 16.3, "along c": 20.8, "mean": 17.6}, "mean_speed_1e5_m_s": 7.91, "ballistic_conductance_1e15_S_m2": {"(001)": 0.361, "(100)": 0.447, "(110)": 0.443, "(101)": 0.442, "(111)": 0.439}}, "LAK": {"rho_lambda_1e-16_ohm_m2": {"along a": 16.3, "along c": 20.1, "mean": 17.4}, "mean_speed_1e5_m_s": 8.34, "ballistic_conductance_1e15_S_m2": {"(001)": 0.367, "(100)": 0.449, "(110)": 0.442, "(101)": 0.445, "(111)": 0.441}}, "HSE06": {"rho_lambda_1e-16_ohm_m2": {"along a": 16.3, "along c": 20.8, "mean": 17.6}, "mean_speed_1e5_m_s": 9.02, "ballistic_conductance_1e15_S_m2": {"(001)": 0.359, "(100)": 0.447, "(110)": 0.443, "(101)": 0.442, "(111)": 0.44}}, "r²SCAN with spin–orbit coupling": {"rho_lambda_1e-16_ohm_m2": {"along a": 17.9, "along c": 20.8, "mean": 18.7}, "mean_speed_1e5_m_s": 7.89, "ballistic_conductance_1e15_S_m2": {"(001)": 0.349, "(100)": 0.418, "(110)": 0.402, "(101)": 0.413, "(111)": 0.402}}}, "at_0_K": {"Hall_coefficient_1e-10_m3_C": {"r²SCAN": {"equal_mean_free_paths": {"field along a": 0.372, "field along c": 4.94, "mean": 1.9}, "equal_relaxation_times": {"field along a": 2.49, "field along c": 5.41, "mean": 3.46}}}, "largest_change_of_a_component_with_finer_meshes_and_sheets_in_r²SCAN": {"equal_mean_free_paths": {"1e-10_m3_C": 0.005, "percent_of_the_largest_component": 0.1}, "equal_relaxation_times": {"1e-10_m3_C": 0.004, "percent_of_the_largest_component": 0.1}}}, "copper_calculated_likewise": {"Hall_coefficient_at_295_K_1e-10_m3_C": {"with_the_phonons'_scattering": {"r²SCAN": -0.399, "PBEsol": -0.389, "RPBE": -0.477}, "equal_mean_free_paths": {"r²SCAN": -0.357, "PBEsol": -0.358, "LAK": -0.35, "HSE06": -0.375}, "equal_relaxation_times": {"r²SCAN": -0.452, "PBEsol": -0.453, "LAK": -0.444, "HSE06": -0.472}}, "transverse_magnetoresistance_at_100_T_nm_percent": {"r²SCAN": 0.027, "PBEsol": 0.027, "LAK": 0.027, "HSE06": 0.028}}, "structure_in_r²SCAN": {"conventional_cell": {"lengths_A": [4.5085, 4.5085, 10.1333], "angles_deg": [90.0, 90.0, 90.0]}, "primitive_vectors_A": [[-2.2543, 2.2543, 5.0667], [2.2543, -2.2543, 5.0667], [2.2543, 2.2543, -5.0667]], "fractional_sites": [["Sr", 0.9995, 0.9995, 0.0], ["Pt", 0.3532, 0.3532, 0.0], ["Ge", 0.5976, 0.5976, 0.0], ["Ge", 0.7441, 0.2441, 0.5], ["Ge", 0.2441, 0.7441, 0.5]]}, "notes_on_the_results": {"doubts": ["In r²SCAN its bands' parts of the mean Hall coefficient for equal paths nearly cancel, so unequal scattering could change even its sign."]}, "run_times": ["r²SCAN relaxation of the crystal, with a search for lower electronic states, in our DFT code (5 atoms): 938 s on 32 vCPUs (AMD EPYC 9755).", "r²SCAN Fermi sheets at 295 K, with their orbits in a magnetic field, in our DFT code (5 atoms): 191 s on 16 vCPUs (AMD EPYC).", "r²SCAN Fermi sheets at 0 K, with their orbits in a magnetic field, in our DFT code, 2 runs (5 atoms): 50 to 79 s each on 16 vCPUs (AMD EPYC, Intel Xeon).", "PBEsol Fermi sheets at 295 K, with their orbits in a magnetic field, in our DFT code (5 atoms): 230 s on 16 vCPUs (Intel Xeon).", "LAK Fermi sheets at 295 K, with their orbits in a magnetic field, in our DFT code (5 atoms): 159 s on 16 vCPUs (Intel Xeon).", "HSE06 Fermi sheets at 295 K, with their orbits in a magnetic field, in our DFT code (5 atoms): 364 s on 16 vCPUs (AMD EPYC 9755).", "r²SCAN with spin–orbit coupling Fermi sheets at 295 K, with their orbits in a magnetic field, in our DFT code, in which at least one calculation stopped for want of memory: 96 s on 16 vCPUs (AMD EPYC 9R45).", "r²SCAN with spin–orbit coupling Fermi sheets at 295 K, with their orbits in a magnetic field, in our DFT code (5 atoms): 192 s on 16 vCPUs (Intel Xeon).", "r²SCAN with spin–orbit coupling Fermi sheets at 295 K, for the sum over their triangles, in our DFT code (5 atoms): 181 s on 16 vCPUs (Intel Xeon)."]}